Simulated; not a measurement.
{"formula": "EuAs2O6", "space_group": "P-31m", "property": "Mössbauer parameters", "of": {"nucleus": "151Eu"}, "method": {"name": "r²SCAN", "program": "dft", "known_error": "In our tests its isomer shifts missed 26 measured ones by 1.3 mm/s on average, of a range of 14."}, "notes": ["The parameters are for atoms at rest. Velocities are for the γ ray of 21.54 keV. The coupling is eQVzz, for the ground level's tabulated quadrupole moment Q of +903 mb (Stone, IAEA, INDC(NDS)-0833, 2021).", "The isomer shift is against EuF₃, from the density at the nucleus by a straight line that is fitted to the measured shifts of 26 sites. It spreads the shifts of Eu(II) about half as widely again as they are measured. For Eu(III) it has held only in oxides and a fluoride. Beside Cl and Br, r²SCAN left that ion partly divalent, and its shift 4 mm/s too low. We haven't compared this nucleus's calculated couplings with measured ones.", "Spin–orbit coupling is left out, which can move the gradients at and beside Eu. In our tests it moved some heavy elements' by next to nothing, and Bi's in Bi₂Se₃ by over half.", "The gradients are those of the magnetic state, whose order, uneven filling of the orbitals or slight distortion can give a site a gradient or an asymmetry that the structure's symmetry forbids.", "In a metal, Eu that is really trivalent or of intermediate valence can come out too nearly divalent, with a shift that is several mm/s too low.", "The remaining notes are on the crystal's structure and ground state.", "r²SCAN can make the volume of a compound of divalent Eu 5% too small.", "Going by its formulas, the lowest mixture of competing phases holds more trivalent Eu than the crystal does. r²SCAN binds that ion too weakly, and so puts the crystal too low against that mixture, by up to about 70 meV per atom.", "r²SCAN can choose the wrong magnetic order in a metal."], "caution": "The crystal's structure or ground state is in some doubt; see the notes after the results.", "structure": {"cell": {"a": 4.901, "c": 5.372}, "sites": [["Eu", "1a", 0, 0, 0], ["As", "2d", "1/3", "2/3", 0.5], ["O", "6k", 0.3822, 0, 0.3062]], "relaxed_in": "r²SCAN", "starting_structure": "a calculated one from the Open Quantum Materials Database"}, "values": {"sites": {"Eu": {"isomer_shift_mm_per_s": -12.3, "quadrupole_coupling_mm_per_s": -20.66, "Vzz_1e21_V_per_m2": -16.4, "asymmetry": 0, "Vzz_axis": "along c"}}}, "ground_state": {"method": "r²SCAN", "program": "dft", "energy_above_hull_meV_per_atom": 48, "magnetic_order": "ferromagnetic", "kind_of_order_is_decided_in_this_method": false}, "notes_on_the_results": {"notes": ["No hyperfine field is given, since in our tests at Eu and Gd its contact part was 3 to 8 times the whole measured field.", "The remaining notes are on the crystal's structure and ground state.", "Another structure of this formula, one built by analogy with a form of SrAs₂O₆, in space group P6_3/mcm, lies 6 meV per atom below the crystal.", "The magnetic order is undecided, since the lowest states are too close to rank with confidence.", "r²SCAN puts europium's filled 4f states too high, which often closes a gap, and then makes its magnetic order unreliable. In that functional the crystal's electrons nearly fill whole bands, so the real one may well be a semiconductor."]}, "run_times": {"this_property": ["r²SCAN single point with electric field gradients, 2 runs (9 atoms, spin-polarised): 69 s (1,620 k-points) and 2.0 min (3,600 k-points) on 16 vCPUs (Intel Xeon)."]}}